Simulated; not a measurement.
{"formula": "Pa4NpO10", "space_group": "R-3m", "property": "Bader charges", "method": {"name": "r²SCAN, with Bader's analysis of the density", "program": "our DFT code", "known_error": "In our tests on over 100 crystals, our DFT code's and VASP's mean charges of an element differed by 0.01 e in the median, and by about 0.3 e at most, in perchlorates, where our DFT code's match a calculation with all the electrons."}, "notes": ["Sites are numbered by element in the order of the structure's list, and are given only where an element's atoms differ by 0.05 e or more.", "A Bader charge is not an oxidation state: in a salt it's usually smaller, and in an alloy it also counts how the atoms share the space.", "Our own script averages the atoms' charges, and gives any maximum of the density on a bond between two like atoms of a non-metal or metalloid to those atoms.", "Electrons between the atoms, as in an electride, count as an atom's unless the density has a maximum there.", "The values leave out spin–orbit coupling.", "The remaining notes are on the crystal's structure and ground state.", "Few compounds of Pa have been made, so a missing competing phase is likelier than usual.", "A partly filled 5f shell has several states in r²SCAN, and a calculation can end in one that is up to 0.1 eV per atom above the lowest, with another gap and another ranking of the magnetic orders.", "The ground state's moments on protactinium and neptunium are the spins alone, without the orbital moments that spin–orbit coupling brings. The real moments on protactinium and neptunium, and their order, may be quite different, or they may vanish.", "r²SCAN can give a metal moments that are too large, or that the real one lacks, and can choose the wrong order."], "caution": "The crystal's structure or ground state is in some doubt; see the notes after the results.", "values": {"mean_charges_e": {"Pa": 2.76, "Np": 2.24, "O": -1.33}, "charges_of_unlike_sites_e": {"Pa1": 2.72, "Pa2": 2.79}, "mean_basin_volumes_Å3": {"Pa": 16.1, "Np": 17.3, "O": 12.4}}, "structure": {"cell": {"a": 3.881, "c": 47.195}, "sites": [["Pa", "6c", 0, 0, 0.2001], ["Pa", "6c", 0, 0, 0.3996], ["Np", "3a", 0, 0, 0], ["O", "6c", 0, 0, 0.0529], ["O", "6c", 0, 0, 0.1501], ["O", "6c", 0, 0, 0.2491], ["O", "6c", 0, 0, 0.353], ["O", "6c", 0, 0, 0.4505]], "relaxed_in": "r²SCAN", "starting_structure": "a calculated one from the Alexandria database"}, "ground_state": {"method": "r²SCAN", "program": "our DFT code", "energy_above_hull_meV_per_atom": 14, "magnetic_order": "ferromagnetic", "kind_of_order_is_decided_in_this_method": false}, "notes_on_the_results": {"notes": ["The remaining notes are on the crystal's structure and ground state.", "The crystal lies 14 meV per atom above another structure of this formula, one built by analogy in space group C2/m.", "A distortion to a lower symmetry strains the crystal by up to 0.2%, which is averaged out in the structure that is given.", "r²SCAN puts the filled 5f levels of protactinium and neptunium too high and the empty ones too low, which can close a gap, and then makes its magnetic order unreliable. Such salts are usually insulators, so the real crystal may well have a gap."]}, "run_times": {"this_property": ["Our DFT code, r²SCAN single point with Bader charges (30 atoms, 252 k-points, spin-polarised): 9.9 min on 32 vCPUs (Intel Xeon)."]}}